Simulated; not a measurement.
{"formula": "ZrFeSi", "space_group": "Pnma", "property": "magnetic moments under pressure", "method": {"name": "r²SCAN, from cells of slightly less and more volume with the shape and atoms relaxed, at 0 K", "program": "dft", "known_error": "In our tests of r²SCAN on three strongly magnetic metals, the net moment's fall with pressure was within 12% of the measured one in two of them, but three times too small in YFe₂, and in 29 crystals whose d ln m/d ln V was 1 or more, another meta-GGA found no magnetic order in half, and typically differed by a factor of two in the rest."}, "notes": ["The remaining notes are on the crystal's structure and ground state.", "r²SCAN can give a metal moments that are too large, or that the real one lacks, and can choose the wrong order."], "values": {"log_moment_slope_with_log_volume": 1.45, "hydrostatic_bulk_modulus_GPa": 150}, "structure": {"cell": {"a": 6.602, "b": 3.656, "c": 7.658}, "sites": [["Zr", "4c", -0.0326, 0.25, 0.1772], ["Fe", "4c", 0.3699, 0.25, 0.9404], ["Si", "4c", 0.2349, 0.25, 0.6248]], "relaxed_in": "r²SCAN", "starting_structure": "a calculated one from the Materials Project"}, "ground_state": {"method": "r²SCAN", "program": "dft", "energy_above_hull_meV_per_atom": 0, "magnetic_order": "ferromagnetic"}, "notes_on_the_results": {"notes": ["With 2% less and more volume (steps of 0.02 in ln V), and the shape and atoms relaxed, in the same magnetic order, the pressure changes by +3.15 and −2.86 GPa, which is a bulk modulus of 150 GPa. Each 1% of volume changes a by 0.30%, b by 0.33% and c by 0.36%.", "The integral of the spin density's size, which is 0.96 μB per atom, changes by −2.83% when squeezed and by +2.97% when stretched, so d ln m/d ln V is 1.45. The net moment changes by −0.013 and +0.018 μB per formula unit."]}, "run_times": {"this_property": ["r²SCAN relaxation in a fixed cell, 6 runs (12 atoms, 480 k-points, spin-polarised): from 16 s (2 steps) to 45 s (4 steps) on 16 vCPUs (AMD EPYC), summing to 3.2 min."]}}